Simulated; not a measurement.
{"material": "amorphous SiO₂/largely crystalline HfO₂ with an oxide layer of 50% La and 50% Ta", "family": "dipole layers between amorphous silica and largely crystalline hafnia", "design": {"dopant": "La", "codopant": "Ta", "share": 50}, "added_cations_1e14_per_cm2": {"La": 3.63, "Ta": 3.63}, "method": "Learned potentials made this structure. NEP89 quenched the two films, and PET-MAD relaxed them, and then, with every mass set to 25 u, melted the middle of the stack at 5000 K, held it at 3200 K for 4.5 ps, cooled it to 1400 K in 9 ps and then to 100 K, and relaxed it. r²SCAN at 500 eV (PAW, Γ point, dipole correction) then relaxed it for up to 12 steps, towards 0.12 eV/Å. Atoms tagged 0 stayed where the potentials put them, and those tagged 2 moved as one body. The undoped stacks' and crystalline oxides' values were calculated beforehand in the DFT code, with the same PAW files. A threshold shift is the vacuum step of a blank, which is the same stack with a layer of HfO₂, less this stack's.", "check_against_measurements": "This method missed its check: for six elements, differences between mean shifts were 0.32 V off, where 0.25 was allowed and predicting no change gives 0.44. That supports a large change's direction, and not its size. The other quantities are unchecked.", "limits": "There is no silicon channel, gate metal or fixed charge, and the layer was put at the interface by hand. The potentials have no explicit long-range electrostatics. PET-MAD's energies favour large dipoles more than r²SCAN's do, so it probably exaggerates differences between layers. The slab's free faces can set its gap. The melt's height is fixed by an assumed volume for each oxide, which the added thickness mostly repeats.", "note": "This is one small glass. Its step scatters from glass to glass by 0.6 to 1.2 V, depending on the layer, so only the mean of many is a prediction. A state's shares are as the DFT code divides it among the atoms, and another division would give other shares.", "zero_of_the_shifts": "The blank only adds HfO₂ to HfO₂, which should shift nothing, yet its vacuum step lies 0.26 ± 0.05 V from that of the stack with no layer, for an unknown cause. So the zero of these shifts is unsure by about that much, and those from the blank were mostly more negative than the measured ones.", "threshold_shift_of_all_cells_V": {"mean": -0.384, "standard_error": 0.066, "cells": 128, "mean_from_the_stack_with_no_layer": -0.119}, "r2SCAN": {"vacuum_step_hafnia_less_silica_eV": -0.936, "slab_gap_eV": 3.266, "highest_filled_state_shares": {"O": 0.96, "Si": 0.0, "Hf": 0.04, "La": 0.0, "Ta": 0.0}, "lowest_empty_state_shares": {"O": 0.36, "Si": 0.0, "Hf": 0.06, "La": 0.02, "Ta": 0.56}, "threshold_shift_V": -0.709, "largest_force_left_eV_per_angstrom": 0.079, "dopants": {"La": {"effective_coordination_number": 5.7, "oxygen_bond_angstrom": 2.456, "share_of_its_oxygens_on_Si": 0.41, "share_of_its_oxygens_on_Hf": 0.64}, "Ta": {"effective_coordination_number": 5.36, "oxygen_bond_angstrom": 1.966, "share_of_its_oxygens_on_Si": 0.1, "share_of_its_oxygens_on_Hf": 0.9}}, "Si_O_Si_bridges": 43, "oxygens_on_one_Si": 10, "O_O_bonds": 0}, "structure_from_the_learned_potentials": {"cell_angstrom": [10.5, 10.5, 30.0], "elements": "O O O O O O Si Si Si O O O Si O Si Si Si Si O O O O O Si O O O Si O O Si O O O Si O O O Si O O Si O O O O O Si Si O Si O O O O O Si O O Si O Si O Si Si Si O O Si O O O O Hf Hf O Hf Hf O O Hf O O O Hf O O O O O O O Hf O Hf O O O O O Hf Hf O O O Hf Hf Hf O Hf O Hf O O O Hf O Hf O O O O O Hf O O O O O Hf O O Hf O Hf O O O Hf O O Hf Hf O O La La O O Ta Ta O Ta O O La O O O O O O O O O Ta La O", "tags": "110011000000110100011000011101011011011011000001000010111000010101010111122221121222212121222121212221222112111121121212212111122212111111112212111111111111111111111111", "positions_angstrom": [[1.27, 3.237, 15.532], [3.182, 5.568, 10.821], [2.245, 6.961, 6.141], [9.739, 0.756, 5.355], [9.704, 0.371, 11.794], [5.728, 10.004, 10.823], [4.377, 3.445, 6.923], [8.325, 4.834, 6.703], [2.793, 5.748, 7.07], [3.972, 4.904, 6.29], [1.731, 2.239, 8.993], [9.006, 8.667, 5.682], [2.583, 9.033, 13.473], [0.594, 9.457, 10.042], [6.05, 4.673, 8.931], [4.902, 8.864, 11.689], [5.438, 9.182, 6.759], [8.047, 7.608, 6.48], [8.058, 1.578, 7.125], [0.718, 4.465, 10.903], [3.077, 2.976, 11.063], [2.16, 9.079, 7.892], [0.265, 2.458, 6.931], [9.608, 6.411, 8.714], [4.755, 3.789, 8.483], [6.769, 3.94, 10.253], [2.222, 4.308, 13.022], [8.734, 1.136, 12.855], [3.973, 8.956, 6.084], [6.514, 3.234, 15.592], [6.451, 1.424, 7.003], [7.758, 2.141, 12.031], [3.069, 7.127, 18.738], [10.213, 9.863, 7.562], [9.949, 5.36, 11.512], [1.704, 0.943, 11.351], [1.187, 9.284, 5.484], [5.553, 6.071, 9.558], [2.27, 4.39, 11.419], [9.506, 5.06, 7.816], [9.342, 6.178, 10.255], [5.517, 3.265, 14.292], [5.422, 9.258, 8.402], [1.712, 4.614, 7.541], [3.032, 2.526, 6.809], [6.487, 8.022, 6.353], [5.645, 2.652, 6.291], [4.027, 6.549, 9.842], [9.346, 2.083, 6.265], [3.34, 6.514, 8.382], [2.411, 8.58, 6.356], [6.914, 4.845, 7.55], [4.079, 7.978, 10.572], [8.411, 7.38, 8.088], [9.661, 1.81, 14.038], [5.671, 7.972, 12.765], [2.613, 1.676, 10.197], [0.404, 7.352, 8.485], [8.251, 6.157, 5.766], [1.647, 2.975, 7.564], [6.047, 0.08, 6.199], [0.622, 10.206, 11.463], [5.942, 1.275, 8.536], [7.311, 3.687, 11.792], [10.173, 9.781, 5.941], [5.229, 0.06, 9.375], [8.738, 3.546, 5.781], [3.738, 0.669, 9.667], [0.667, 8.96, 8.506], [6.24, 4.098, 13.017], [4.14, 8.339, 16.363], [3.716, 9.685, 12.498], [3.866, 3.633, 18.472], [2.094, 4.476, 23.113], [9.091, 4.469, 23.119], [0.342, 0.334, 22.822], [0.347, 7.059, 24.214], [7.414, 5.518, 19.982], [5.514, 0.163, 15.932], [7.345, 5.584, 22.834], [7.335, 10.069, 15.333], [7.345, 0.335, 22.828], [5.596, 5.915, 24.645], [0.326, 3.056, 22.63], [3.843, 1.806, 24.214], [4.216, 4.075, 14.945], [2.092, 0.666, 24.631], [5.655, 9.732, 20.995], [5.59, 3.104, 24.599], [2.276, 4.193, 20.947], [2.102, 8.359, 24.578], [3.861, 8.308, 22.626], [0.338, 1.807, 24.213], [8.125, 8.507, 18.218], [3.852, 7.061, 24.214], [9.099, 9.542, 21.043], [9.098, 8.356, 24.591], [7.772, 0.026, 13.525], [2.098, 5.919, 24.637], [2.085, 3.106, 24.58], [5.597, 9.721, 23.11], [0.483, 4.042, 20.144], [9.094, 0.661, 24.639], [3.846, 0.335, 22.819], [5.602, 8.357, 24.589], [7.39, 8.742, 20.161], [10.052, 2.23, 15.983], [5.596, 4.47, 23.122], [5.627, 5.786, 17.087], [4.844, 7.381, 18.07], [1.658, 9.58, 20.838], [4.059, 3.293, 20.379], [5.588, 0.661, 24.637], [0.566, 6.306, 19.834], [1.21, 4.25, 18.259], [7.341, 1.807, 24.221], [7.998, 0.252, 19.144], [9.093, 9.72, 23.112], [8.327, 0.952, 16.512], [9.1, 5.914, 24.643], [3.851, 3.056, 22.633], [8.174, 5.906, 18.104], [3.849, 5.583, 22.829], [8.561, 7.244, 16.605], [5.365, 9.422, 18.515], [5.706, 4.377, 20.922], [2.624, 5.633, 16.422], [9.084, 3.104, 24.597], [7.339, 3.054, 22.636], [2.095, 9.725, 23.106], [0.157, 2.059, 19.933], [0.343, 5.582, 22.828], [1.445, 6.24, 17.973], [3.058, 10.404, 18.239], [1.348, 0.492, 19.421], [9.009, 4.337, 20.839], [0.068, 6.795, 16.593], [8.693, 4.484, 12.036], [3.0, 3.671, 16.698], [8.627, 7.127, 20.52], [0.341, 8.306, 22.628], [7.349, 7.061, 24.221], [0.048, 8.134, 20.587], [7.351, 8.305, 22.631], [2.826, 7.518, 13.912], [7.858, 2.163, 20.414], [2.722, 2.03, 13.71], [6.127, 7.099, 19.715], [1.148, 9.317, 12.723], [7.277, 4.455, 16.903], [4.553, 0.133, 19.741], [4.919, 1.914, 13.69], [9.189, 10.172, 17.768], [9.194, 9.191, 16.066], [9.028, 3.655, 16.727], [5.218, 6.772, 14.656], [3.288, 1.665, 16.198], [0.244, 0.934, 17.477], [3.054, 1.36, 20.27], [7.154, 3.777, 18.758], [5.516, 1.691, 19.786], [10.454, 6.285, 12.693], [2.646, 10.063, 14.788], [0.158, 9.296, 18.826], [6.892, 8.155, 15.617], [3.783, 10.281, 16.384], [1.168, 5.863, 14.493], [7.809, 5.716, 15.53]]}, "structure_after_r2SCAN": {"cell_angstrom": [10.5, 10.5, 30.0], "elements": "O O O O O O Si Si Si O O O Si O Si Si Si Si O O O O O Si O O O Si O O Si O O O Si O O O Si O O Si O O O O O Si Si O Si O O O O O Si O O Si O Si O Si Si Si O O Si O O O O Hf Hf O Hf Hf O O Hf O O O Hf O O O O O O O Hf O Hf O O O O O Hf Hf O O O Hf Hf Hf O Hf O Hf O O O Hf O Hf O O O O O Hf O O O O O Hf O O Hf O Hf O O O Hf O O Hf Hf O O La La O O Ta Ta O Ta O O La O O O O O O O O O Ta La O", "tags": "110011000000110100011000011101011011011011000001000010111000010101010111122221121222212121222121212221222112111121121212212111122212111111112212111111111111111111111111", "positions_angstrom": [[1.411, 3.148, 15.348], [3.282, 5.596, 10.845], [2.245, 6.961, 6.141], [9.739, 0.756, 5.355], [9.741, 0.42, 11.584], [5.736, 10.045, 10.814], [4.377, 3.445, 6.923], [8.325, 4.834, 6.703], [2.793, 5.748, 7.07], [3.972, 4.904, 6.29], [1.731, 2.239, 8.993], [9.006, 8.667, 5.682], [2.586, 9.051, 13.461], [0.676, 9.434, 10.04], [6.05, 4.673, 8.931], [4.905, 8.9, 11.653], [5.438, 9.182, 6.759], [8.047, 7.608, 6.48], [8.058, 1.578, 7.125], [0.823, 4.516, 10.768], [3.174, 2.994, 10.959], [2.16, 9.079, 7.892], [0.265, 2.458, 6.931], [9.608, 6.411, 8.714], [4.755, 3.789, 8.483], [6.84, 3.951, 10.18], [2.261, 4.245, 12.933], [8.754, 1.114, 12.666], [3.973, 8.956, 6.084], [6.684, 3.246, 15.405], [6.451, 1.424, 7.003], [7.734, 2.102, 11.889], [3.393, 7.104, 18.52], [10.213, 9.863, 7.562], [10.031, 5.338, 11.423], [1.765, 0.968, 11.325], [1.187, 9.284, 5.484], [5.577, 6.086, 9.541], [2.351, 4.389, 11.344], [9.506, 5.06, 7.816], [9.322, 6.173, 10.24], [5.674, 3.279, 14.118], [5.422, 9.258, 8.402], [1.712, 4.614, 7.541], [3.032, 2.526, 6.809], [6.487, 8.022, 6.353], [5.645, 2.652, 6.291], [4.06, 6.582, 9.823], [9.346, 2.083, 6.265], [3.34, 6.514, 8.382], [2.411, 8.58, 6.356], [6.914, 4.845, 7.55], [4.088, 8.024, 10.522], [8.411, 7.38, 8.088], [9.672, 1.818, 13.825], [5.69, 7.991, 12.693], [2.657, 1.683, 10.156], [0.404, 7.352, 8.485], [8.251, 6.157, 5.766], [1.647, 2.975, 7.564], [6.047, 0.08, 6.199], [0.673, 10.242, 11.423], [5.942, 1.275, 8.536], [7.415, 3.674, 11.686], [10.173, 9.781, 5.941], [5.237, 0.062, 9.363], [8.738, 3.546, 5.781], [3.734, 0.646, 9.609], [0.667, 8.96, 8.506], [6.381, 4.167, 12.889], [4.286, 8.319, 16.129], [3.717, 9.705, 12.473], [4.135, 3.708, 18.192], [2.367, 4.582, 22.79], [9.364, 4.575, 22.796], [0.615, 0.44, 22.498], [0.62, 7.165, 23.891], [7.641, 5.607, 19.759], [5.685, 0.122, 15.618], [7.618, 5.691, 22.511], [7.476, 9.955, 15.092], [7.618, 0.442, 22.505], [5.869, 6.021, 24.322], [0.599, 3.162, 22.307], [4.116, 1.912, 23.891], [4.383, 4.088, 14.75], [2.365, 0.772, 24.308], [5.865, 9.76, 20.656], [5.864, 3.21, 24.275], [2.518, 4.305, 20.65], [2.375, 8.465, 24.254], [4.134, 8.414, 22.302], [0.611, 1.913, 23.89], [8.313, 8.529, 17.998], [4.125, 7.167, 23.89], [9.421, 9.648, 20.745], [9.371, 8.462, 24.268], [7.857, -0.076, 13.281], [2.371, 6.025, 24.314], [2.358, 3.212, 24.257], [5.87, 9.827, 22.786], [0.71, 4.124, 19.881], [9.367, 0.767, 24.316], [4.12, 0.442, 22.496], [5.875, 8.463, 24.266], [7.673, 8.834, 19.967], [10.158, 2.205, 15.744], [5.87, 4.576, 22.799], [5.868, 5.832, 16.848], [5.126, 7.461, 17.82], [2.002, 9.649, 20.544], [4.284, 3.381, 20.093], [5.862, 0.767, 24.314], [0.816, 6.34, 19.554], [1.49, 4.286, 18.002], [7.614, 1.913, 23.898], [8.178, 0.267, 18.895], [9.366, 9.826, 22.789], [8.455, 0.891, 16.249], [9.373, 6.02, 24.32], [4.124, 3.163, 22.31], [8.382, 5.923, 17.898], [4.122, 5.689, 22.506], [8.759, 7.23, 16.4], [5.284, 9.646, 18.131], [5.94, 4.495, 20.637], [2.832, 5.632, 16.137], [9.358, 3.21, 24.274], [7.612, 3.16, 22.313], [2.368, 9.831, 22.782], [0.243, 2.175, 19.645], [0.616, 5.688, 22.505], [1.745, 6.283, 17.729], [3.091, 10.56, 18.054], [1.445, 0.588, 19.19], [9.25, 4.447, 20.557], [0.291, 6.826, 16.441], [8.857, 4.353, 11.927], [3.162, 3.658, 16.497], [8.914, 7.21, 20.28], [0.614, 8.412, 22.305], [7.622, 7.167, 23.897], [0.318, 8.169, 20.29], [7.624, 8.411, 22.308], [2.794, 7.504, 13.79], [8.06, 2.242, 20.085], [2.904, 1.961, 13.593], [6.398, 7.233, 19.454], [1.149, 9.412, 12.739], [7.474, 4.47, 16.678], [4.561, 0.189, 19.595], [5.101, 1.942, 13.472], [9.356, 10.165, 17.497], [9.372, 9.151, 15.815], [9.215, 3.605, 16.604], [5.154, 6.705, 14.486], [3.563, 1.684, 16.003], [0.373, 0.958, 17.243], [3.128, 1.536, 20.026], [7.329, 3.826, 18.542], [5.606, 1.709, 19.63], [10.51, 6.293, 12.584], [2.723, 10.043, 14.785], [0.371, 9.327, 18.565], [7.021, 8.063, 15.489], [4.016, 10.278, 16.299], [1.157, 5.764, 14.382], [8.159, 5.652, 15.32]]}, "run_times": ["melt and quench of 2 cells with the learned potential PET-MAD, 64 runs (168 atoms): 2,310 to 6,753 s each on 4 vCPUs (AMD EPYC, Intel Xeon).", "r²SCAN relaxation, 128 runs (168 atoms): 128 to 709 s each on 16 vCPUs (AMD EPYC, Intel Xeon).", "HSE06 single point, 4 runs (168 atoms): 451 to 754 s each on 16 vCPUs (AMD EPYC)."]}